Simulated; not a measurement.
{"formula": "Ba2Au2BiSb", "space_group": "P-6m2", "property": "Bader charges", "method": {"name": "r²SCAN+rVV10, with Bader's analysis of the density", "program": "our DFT code", "known_error": "In our tests on over 100 crystals, our DFT code's and VASP's mean charges of an element differed by 0.01 e in the median, and by about 0.3 e at most, in perchlorates, where our DFT code's match a calculation with all the electrons."}, "notes": ["A Bader charge is not an oxidation state: in a salt it's usually smaller, and in an alloy it also counts how the atoms share the space.", "Our own script averages the atoms' charges, and gives any maximum of the density on a bond between two like atoms of a non-metal or metalloid to those atoms.", "Electrons between the atoms, as in an electride, count as an atom's unless the density has a maximum there.", "The values leave out spin–orbit coupling."], "caution": "The crystal's structure or ground state is in some doubt; see the notes after the results.", "structure": {"cell": {"a": 4.844, "c": 9.289}, "sites": [["Ba", "2g", 0, 0, 0.2462], ["Au", "1c", "1/3", "2/3", 0], ["Au", "1f", "2/3", "1/3", 0.5], ["Bi", "1d", "1/3", "2/3", 0.5], ["Sb", "1e", "2/3", "1/3", 0]], "relaxed_in": "r²SCAN+rVV10", "starting_structure": "a calculated one from the Open Quantum Materials Database"}, "values": {"mean_charges_e": {"Ba": 1.35, "Au": -0.81, "Bi": -0.5, "Sb": -0.58}, "mean_basin_volumes_Å3": {"Ba": 27.8, "Au": 30.9, "Bi": 36.2, "Sb": 35.2}}, "ground_state": {"method": "r²SCAN+rVV10", "program": "our DFT code", "energy_above_hull_meV_per_atom": 5, "magnetic_order": "none"}, "notes_on_the_results": {"notes": ["The remaining notes are on the crystal's structure and ground state.", "The ground state's bands, in r²SCAN+rVV10, touch or overlap only slightly, and that functional can close a real gap."]}, "run_times": {"this_property": ["Our DFT code, r²SCAN+rVV10 single point with Bader charges (6 atoms, 256 k-points): 19 s on 4 vCPUs (AMD EPYC)."]}}